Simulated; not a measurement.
{"formula": "Na3MgIn3Br8", "space_group": "R-3m", "property": "relaxed structure and formation energy", "method": {"name": "r²SCAN+rVV10", "program": "dft"}, "notes": ["A learned potential took the relaxation's first steps, and DFT finished it. No distortion of lower symmetry was looked for, except any that an order of spins or orbitals brings, so the crystal may be unstable against one.", "The hull is built from a list of measured and predicted phases of these elements, in the same method. Most of those were relaxed by a learned potential and then loosely by DFT, which in a few left the potential's cell as it was.", "A label such as Br1 counts that element's sites, in the structure's order.", "The formation energy is relative to bcc Na, hcp Mg, fcc In and solid Br₂.", "Our list of phases has no other structure of this formula, so none was compared.", "The gap of a halide in r²SCAN+rVV10 is typically 25 to 35% too narrow, by our tests."], "structure": {"cell": {"a": 8.378, "c": 23.089}, "sites": [["Na", "9d", 0.5, 0, 0.5], ["Mg", "3b", 0, 0, 0.5], ["In", "9e", 0.5, 0, 0], ["Br", "6c", 0, 0, 0.238], ["Br", "18h", 0.1538, 0.8462, 0.5667]], "relaxed_in": "r²SCAN+rVV10", "before_relaxation": {"source": "a calculated one from the Alexandria database", "space_group": "R-3m", "cell": {"a": 8.648, "c": 23.157}, "sites": [["Na", "9d", 0.5, 0, 0.5], ["Mg", "3b", 0, 0, 0.5], ["In", "9e", 0.5, 0, 0], ["Br", "6c", 0, 0, 0.2387], ["Br", "18h", 0.1511, 0.8489, 0.5666]]}}, "values": {"formation_energy_eV_per_atom": -1.307, "energy_above_hull_meV_per_atom": 51, "cohesive_energy_eV_per_atom": 2.97, "band_gap_eV": 2.39, "gap_is_direct": false, "least_direct_gap_eV": 2.97, "density_g_per_cm3": 3.82, "volume_Å3_per_atom": 31.19, "magnetic_order": "none", "dimensions_of_bonding": 3, "is_polar": false, "nearest_neighbours_Å": {"Mg–Br": 2.71, "Na–Br": 2.93, "In–Br": 3.27}, "neighbours": {"Na": "6 Br (2 at 2.93 and 4 at 2.95 Å) [NaBr₆ octahedron, angles 80 to 100°]", "Mg": "6 Br at 2.71 Å [MgBr₆ octahedron]", "In": "6 Br (2 at 3.27 and 4 at 3.28 Å) [InBr₆ octahedron, angles 72 to 108°]", "Br1": "3 Na at 2.93 Å and 3 In at 3.27 Å", "Br2": "1 Mg at 2.71 Å, 2 Na at 2.95 Å and 2 In at 3.28 Å"}, "lowest_mixture_of_other_formulas": [{"formula": "InBr", "space_group": "Cmcm", "share_of_atoms": 0.4, "formation_energy_eV_per_atom": -0.741, "structure_is_from": "the Materials Project"}, {"formula": "NaBr", "space_group": "Fm-3m", "share_of_atoms": 0.4, "formation_energy_eV_per_atom": -1.8, "structure_is_from": "the Materials Project"}, {"formula": "MgBr2", "space_group": "P-3m1", "share_of_atoms": 0.2, "formation_energy_eV_per_atom": -1.71, "structure_is_from": "the Materials Project"}], "energy_above_that_mixture_meV_per_atom": 51}, "notes_on_the_results": {"notes": ["Through its 6 Br, Na shares edges with 4 Na, 2 Mg and 4 In, and corners with 6 In. Through its 6 Br, Mg shares edges with 6 Na and 6 In. Through its 6 Br, In shares edges with 4 Na, 2 Mg and 4 In, and corners with 6 Na.", "No moments survive from a start with parallel spins.", "The band gap is indirect, from the zone-boundary point k = (0, 0, 1.5) to Γ. The least direct gap lies at the zone-boundary point k = (0, 0, 1.5). Here k is in the reciprocal axes of the conventional cell."], "on_the_method": {"known_error": "On compounds with a large volume per atom in our tests, it missed measured formation enthalpies by 0.06 eV per atom and volumes by 1.7% on average. Its competing phases and elements may have used any of our builds. Put on one zero, their energies agreed within 0.13 meV per atom in nine of ten, but about one magnetic run in fifty ended in another state."}}, "run_times": {"relaxation_and_ground_state": ["The learned potential PET-MAD, first guess at the structure, which DFT may not use (15 atoms): 13 s on 4 vCPUs (AMD EPYC).", "r²SCAN+rVV10 single point (15 atoms, 25 k-points, spin-polarised): 24 s on 4 vCPUs (Intel Xeon).", "r²SCAN+rVV10 relaxation, 2 runs (15 atoms): 8 s (25 k-points, 6 steps) and 9 s (108 k-points, 2 steps) on 16 vCPUs (Intel Xeon).", "r²SCAN+rVV10 single point with band energies, 2 runs (15 atoms, 25 k-points): 9 s (bands at 36 k-points) and 13 s (bands at 24 k-points) on 16 vCPUs (Intel Xeon).", "Together these used 13 vCPU-minutes."]}}